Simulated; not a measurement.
{"formula": "Ba2YTaS6", "space_group": "Fm-3m", "property": "electronic permittivity and Born charges", "method": {"name": "HSE06 perturbation theory, with the ions held, on the structure from r²SCAN+rVV10", "program": "dft", "known_error": "In our tests of HSE06 on 19 crystals without moments, the electronic permittivity was typically 2% from the measured one, and at worst 35% too low."}, "notes": ["The indices and the reflectance, at normal incidence, hold well below the gap and above the vibrations, and the polarisability is by Clausius and Mossotti's relation.", "Tensors have x along a and y in the plane of a and b, and a Born tensor is that of the atom at its site's listed position, with a row for each direction of the field.", "The values leave out spin–orbit coupling."], "caution": "Some of these results are doubtful; see the notes after them.", "structure": {"cell": {"a": 10.07}, "sites": [["Ba", "8c", 0.25, 0.25, 0.25], ["Y", "4a", 0, 0, 0], ["Ta", "4b", 0.5, 0.5, 0.5], ["S", "24e", 0.2604, 0, 0]], "relaxed_in": "r²SCAN+rVV10", "starting_structure": "a calculated one from the Open Quantum Materials Database"}, "values": {"electronic_permittivity": 7.39, "refractive_index": 2.72, "principal_refractive_indices": [2.719, 2.719, 2.719], "birefringence": 0.0, "reflectance_below_the_gap": 0.214, "electronic_polarisability_Å3_per_formula_unit": 41.5, "electronic_permittivity_tensor": [[7.39, 0, 0], [0, 7.39, 0], [0, 0, 7.39]], "born_charges_e": [{"site": "Ba", "mean": 2.91}, {"site": "Y", "mean": 5.83}, {"site": "Ta", "mean": 9.02}, {"site": "S", "mean": -3.45, "tensor": [[-6.01, 0, 0], [0, -2.17, 0], [0, 0, -2.17]]}]}, "ground_state": {"method": "r²SCAN+rVV10", "program": "dft", "energy_above_hull_meV_per_atom": 76, "magnetic_order": "none"}, "notes_on_the_results": {"notes": ["Where the gap without exact exchange is narrow or closed, as it is here, HSE06's electronic permittivity can be far off.", "The structure's stability wasn't tested in HSE06. In r²SCAN+rVV10 a vibration at Γ is imaginary, at 100i cm⁻¹.", "The remaining notes are on the crystal's structure and ground state.", "At its size, the gap in r²SCAN+rVV10 is typically 20 to 40% too narrow, by our tests, and can be under half the real one."]}, "run_times": {"this_property": ["HSE06 single point (10 atoms, 3×3×3 k-mesh): 10 s on 16 vCPUs (Intel Xeon).", "HSE06 DFPT permittivity and Born charges with their ground state (10 atoms, 3×3×3 k-mesh, 4×4×4 k-mesh for the field's response in a reduced basis, 8×8×8 k-mesh for the sum of the electric susceptibility, 2×2×2 k-mesh for the exact exchange in that response): 6.6 min on 16 vCPUs (Intel Xeon).", "Together these used 1.8 vCPU-hours."]}}